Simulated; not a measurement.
{"material": "Ni₃B on Ga₂AsP(001)", "family": "metallic compounds on III–V and II–VI semiconductors", "design": {"semiconductor": "Ga2AsP", "face": "(001)", "contact": "Ni3B"}, "name": "Ni₃B on Ga₂AsP(001)", "semiconductor": "Ga2AsP", "semiconductor_face": "(001)", "contact": "Ni3B", "contact_structure": "relaxed from COD 8102955", "contact_space_group": "Pnma", "spin": "none, so any magnetic order is left out", "terminating_element": null, "segregated_element": null, "method": "Periodic cells of alternating semiconductor and contact, each with two interfaces and its own orientation of the contact, which takes the strain. The learned potential PET-MAD chose each cell's endings and arrangement. Our DFT code then relaxed all but the semiconductor's middle in r²SCAN (PAW, 480 eV). A barrier joins r²SCAN's Fermi level to the bulk's HSE06 band edges through the electrostatic potential in that middle, with spin–orbit coupling in the valence edge. It and the interface energy are means of the cell's two interfaces. The interface energy is against the bulk semiconductor and the strained contact, whose strain energy is the learned potential's, at the chemical potentials given, which are in the middle of any range that is left free, and against the pure element for any added atoms. That with no reservoir has each cell at the potentials that favour it least, of those that the two crystals allow with the difference between the two mixed elements held as given. A relaxation has settled once its forces are under 0.12 eV/Å and the next step promises under 0.03 eV, or once they are under 0.35 eV/Å and two steps have gained under 0.03 eV.", "check_against_measurements": {"summary": "This method failed its comparison with measurements on such contacts. Against 47 published barriers of cleanly laid contacts on III–V crystals, nearly all pure metals and two on an antimony-covered face, it was 0.30 eV off (root mean square), and 0.19 eV too low on average. The difference between two contacts on one crystal was 0.22 eV off, which is worse than the 0.17 eV of predicting none, though the difference between two semiconductors under one metal did beat that. These compounds, the ordered alloys and interface energies are unchecked. So these values are this method's, and aren't known to be a real contact's.", "properties": {}}, "notes": ["arsenic's chemical potential is against its layers as r²SCAN relaxed them, which lie much further apart than in grey arsenic", "every interface is clean and at 0 K; the search lets the outer 3 to 4 Å of each crystal mix, which for a reactive metal can take up most or all of the contact, as that may be only 11 Å thick", "the search is short and can miss the lowest arrangement, and the barriers have no image lowering or band bending", "the k-mesh is shifted to leave out the zone's centre, so states at a band's very edge aren't sampled; a negative barrier means that the Fermi level lies in the band, and its size is rough", "VASP supplied the band edges' small steps from the k-mesh to the true extrema, and the spin–orbit shift", "the two mixed elements' chemical potentials differ as the energies of formation of GaAs and GaP do, or as nearly as the contact allows", "Ga₂AsP is an ordered crystal, which stands for the alloy with equal parts"], "caution": "Some of these results are doubtful; see the notes after them.", "electron_barrier_eV": 1.05, "hole_barrier_eV": 0.75, "hse06_band_gap_eV": 1.81, "interface_energy_J_per_m2": 1.11, "interface_energy_with_no_reservoir_J_per_m2": 1.35, "values_are": "means over the cells", "cells_without_a_result": 0, "barrier_standard_error_eV": 0.08, "barrier_standard_error_is": "from the 0.14 eV by which such a contact's cells usually scatter", "chemical_potentials_against_the_elements_eV": {"Ga": -0.44, "As": -0.44, "P": -0.59, "Ni": -0.16, "B": -0.48}, "cells": [{"contact_face": "(010)", "contact_strains_percent": [6.3, -2.3], "area_angstrom2": 92.7, "formula": "As30B40Ga54Ni134P32", "electron_barrier_eV": 1.03, "hole_barrier_eV": 0.78, "interface_energy_J_per_m2": 1.04, "k_mesh": [4, 4, 1], "largest_force_eV_per_angstrom": 0.07, "relaxation_settled": true, "thickest_mixed_layer_angstrom": 1.9, "contact_atoms": 174, "contact_atoms_over_3.6_angstrom_from_the_semiconductors": 113, "structure_from_the_learned_potential": {"lattice_angstrom": [[3.93, 7.861, 0.0], [-7.861, 7.861, 0.0], [-1.492, 0.188, 43.921]], "species": ["Ni", "Ni", "Ni", "Ni", "Ni", "Ni", "Ni", "Ni", "B", "B", "B", "B", "B", "B", "Ni", "Ni", "B", "B", "Ni", "Ni", "Ni", "Ni", "Ni", "Ni", "Ni", "Ni", "Ni", "Ni", "Ni", "Ni", "Ni", "Ni", "Ni", "Ni", "P", "Ni", "Ni", "Ni", "P", "Ni", "P", "Ni", "P", "Ni", "P", "P", "P", "Ni", "Ga", "Ga", "Ga", "Ga", "Ga", "Ga", "As", "As", "As", "As", "As", "As", "Ga", "Ga", "Ga", "Ga", "Ga", "Ga", "P", "P", "P", "P", "P", "P", "Ga", "Ga", "Ga", "Ga", "Ga", "Ga", "As", "As", "As", "As", "As", "As", "Ga", "Ga", "Ga", "Ga", "Ga", "Ga", "P", "P", "P", "P", "P", "P", "Ga", "Ga", "Ga", "Ga", "Ga", "Ga", "As", "As", "As", "As", "As", "As", "Ga", "Ga", "Ga", "Ga", "Ga", "Ga", "P", "P", "P", "P", "P", "P", "Ga", "Ga", "Ga", "Ga", "Ga", "Ga", "As", "As", "As", "As", "As", "As", "Ga", "Ga", "Ga", "Ga", "Ga", "Ga", "P", "P", "P", "P", "P", "P", "Ga", "Ga", "Ga", "Ga", "Ga", "Ga", "Ni", "As", "As", "As", "As", "As", "Ni", "As", "Ni", "Ni", "Ni", "P", "Ni", "Ni", "Ni", "Ni", "Ni", "Ni", "Ni", "Ni", "Ni", "Ni", "B", "Ni", "Ni", "Ni", "Ni", "Ni", "Ni", "B", "B", "B", "B", "B", "B", "B", "Ni", "Ni", "Ni", "Ni", "Ni", "Ni", "Ni", "Ni", "Ni", "Ni", "Ni", "Ni", "Ni", "Ni", "Ni", "Ni", "Ni", "Ni", "Ni", "Ni", "Ni", "Ni", "Ni", "Ni", "B", "B", "B", "B", "B", "B", "B", "B", "Ni", "Ni", "Ni", "Ni", "Ni", "Ni", "Ni", "Ni", "Ni", "Ni", "Ni", "Ni", "Ni", "Ni", "Ni", "Ni", "Ni", "Ni", "Ni", "Ni", "Ni", "Ni", "Ni", "Ni", "B", "B", "B", "B", "B", "B", "B", "B", "Ni", "Ni", "Ni", "Ni", "Ni", "Ni", "Ni", "Ni", "Ni", "Ni", "Ni", "Ni", "Ni", "Ni", "Ni", "Ni", "Ni", "Ni", "Ni", "Ni", "Ni", "Ni", "Ni", "Ni", "B", "B", "B", "B", "B", "B", "B", "B", "Ni", "Ni", "Ni", "Ni", "Ni", "Ni", "Ni", "Ni"], "cartesian_positions_angstrom": [[-1.258, 11.34, -17.041], [1.846, 5.414, -16.925], [-3.211, 7.395, -16.967], [-0.233, 1.542, -16.89], [-5.243, 9.084, -16.884], [-2.204, 3.287, -16.895], [-0.268, 7.24, -16.892], [-3.294, 13.096, -16.829], [0.118, 10.446, -15.943], [-3.483, 9.022, -15.835], [1.37, 6.957, -15.814], [-1.837, 6.523, -15.802], [-1.6, 12.838, -15.802], [-0.619, 3.194, -15.727], [1.424, 8.951, -15.761], [-3.459, 5.132, -15.738], [-6.815, 8.463, -15.686], [-4.734, 12.375, -15.599], [-1.465, 9.007, -15.712], [-0.392, 5.147, -15.672], [-3.378, 10.952, -15.629], [3.441, 7.076, -15.533], [1.422, 3.095, -15.53], [-5.516, 6.917, -15.5], [-1.106, 11.264, -14.667], [1.778, 5.464, -14.54], [-3.209, 7.486, -14.552], [-5.026, 9.1, -14.522], [-0.487, 1.621, -14.458], [-2.406, 3.244, -14.403], [0.066, 7.439, -14.32], [-2.944, 13.056, -14.276], [-1.712, 5.869, -13.778], [-4.777, 11.433, -13.572], [1.451, 9.052, -13.584], [-6.942, 7.787, -13.499], [-2.813, 9.724, -13.521], [-0.009, 3.969, -13.483], [-6.572, 10.099, -13.305], [-4.166, 5.185, -13.296], [-4.932, 7.193, -13.177], [2.354, 7.24, -12.915], [-1.813, 7.843, -12.775], [-0.49, 9.597, -12.831], [-1.997, 11.632, -12.682], [-2.068, 4.242, -12.494], [1.866, 5.077, -12.442], [-5.057, 9.164, -12.068], [0.537, 7.738, -11.402], [-3.926, 15.693, -11.292], [-3.966, 11.828, -11.292], [-3.506, 7.643, -11.097], [-0.01, 4.042, -11.075], [-3.965, 3.983, -11.075], [0.041, 9.73, -9.879], [-4.045, 9.805, -9.865], [0.006, 1.954, -9.802], [-3.871, 13.76, -9.755], [-0.032, 6.007, -9.698], [-3.912, 5.858, -9.562], [-1.963, 9.786, -8.435], [-1.955, 1.971, -8.337], [1.994, 5.9, -8.331], [-5.931, 9.824, -8.299], [-2.008, 13.757, -8.233], [-1.936, 5.906, -8.194], [-1.968, 11.736, -6.994], [-5.904, 7.872, -6.94], [1.966, 3.937, -6.971], [1.969, 7.866, -6.976], [-1.953, 3.908, -6.945], [-1.973, 7.901, -6.956], [-3.93, 3.931, -5.61], [-3.93, 7.862, -5.61], [-3.93, 11.792, -5.61], [0.0, 0.0, -5.61], [0.0, 3.931, -5.61], [0.0, 7.862, -5.61], [-3.93, 5.896, -4.171], [-3.93, 9.827, -4.171], [-3.93, 13.758, -4.171], [0.0, 1.965, -4.171], [0.0, 5.896, -4.171], [0.0, 9.827, -4.171], [-1.965, 13.758, -2.731], [-5.896, 9.827, -2.731], [1.965, 5.896, -2.731], [1.965, 9.827, -2.731], [-1.965, 5.896, -2.731], [-1.965, 9.827, -2.731], [-1.965, 11.792, -1.39], [-5.896, 7.862, -1.39], [1.965, 3.931, -1.39], [1.965, 7.862, -1.39], [-1.965, 3.931, -1.39], [-1.965, 7.862, -1.39], [-3.93, 3.931, -0.048], [-3.93, 7.862, -0.048], [-3.93, 11.792, -0.048], [0.0, 0.0, -0.048], [0.0, 3.931, -0.048], [0.0, 7.862, -0.048], [-3.93, 5.896, 1.39], [-3.93, 9.827, 1.39], [-3.93, 13.758, 1.39], [0.0, 1.965, 1.39], [0.0, 5.896, 1.39], [0.0, 9.827, 1.39], [-1.965, 13.758, 2.83], [-5.896, 9.827, 2.83], [1.965, 5.896, 2.83], [1.965, 9.827, 2.83], [-1.965, 5.896, 2.83], [-1.965, 9.827, 2.83], [-1.965, 11.792, 4.172], [-5.896, 7.862, 4.172], [1.965, 3.931, 4.172], [1.965, 7.862, 4.172], [-1.965, 3.931, 4.172], [-1.965, 7.862, 4.172], [-3.93, 3.931, 5.513], [-3.93, 7.862, 5.513], [-3.93, 11.792, 5.513], [0.0, 0.0, 5.513], [0.0, 3.931, 5.513], [0.0, 7.862, 5.513], [-3.957, 5.891, 6.951], [-3.932, 9.846, 6.999], [-3.914, 13.732, 6.954], [0.065, 1.98, 6.969], [0.028, 5.879, 6.936], [-0.085, 9.839, 6.938], [-1.992, 2.032, 8.228], [-1.956, 5.926, 8.314], [1.991, 5.798, 8.379], [-1.98, 13.677, 8.428], [-2.001, 9.895, 8.491], [-5.852, 9.896, 8.508], [2.019, 7.887, 9.482], [-2.075, 3.962, 9.595], [-1.984, 7.856, 9.696], [-5.886, 7.805, 9.75], [-2.041, 11.811, 9.94], [-5.856, 11.832, 9.978], [0.16, 7.921, 10.851], [3.874, 7.846, 10.903], [-0.184, 4.014, 10.964], [-3.916, 4.296, 11.138], [-4.153, 7.237, 11.217], [-3.905, 11.704, 11.636], [-1.971, 7.742, 11.886], [0.642, 9.959, 12.354], [-0.154, 1.967, 12.356], [1.944, 6.476, 12.45], [-1.376, 5.573, 12.706], [-3.493, 9.406, 12.794], [-3.652, 5.765, 12.971], [-2.228, 13.96, 13.28], [3.733, 7.622, 13.291], [0.343, 7.866, 13.289], [-1.366, 9.69, 13.465], [1.505, 3.702, 13.771], [-2.723, 11.693, 13.983], [-4.764, 13.114, 14.02], [-1.671, 1.768, 14.068], [-4.601, 7.788, 14.099], [0.26, 11.404, 14.096], [0.423, 5.599, 14.172], [-6.63, 9.464, 14.185], [-1.885, 7.389, 14.212], [-2.049, 5.144, 15.11], [-4.935, 5.339, 15.235], [-1.352, 10.692, 15.255], [1.971, 7.26, 15.264], [-3.034, 9.324, 15.285], [-6.806, 7.199, 15.334], [-4.93, 11.089, 15.366], [-0.087, 3.37, 15.379], [0.097, 9.237, 15.347], [-0.122, 7.264, 15.368], [-0.358, 0.746, 15.367], [-3.352, 6.675, 15.384], [-3.096, 13.071, 15.422], [-2.179, 3.211, 15.438], [-5.078, 9.126, 15.521], [1.59, 4.771, 15.62], [-2.68, 11.508, 16.526], [-4.67, 13.29, 16.552], [0.101, 11.361, 16.542], [-1.657, 1.689, 16.553], [-1.777, 7.35, 16.554], [-6.725, 9.372, 16.593], [0.141, 5.663, 16.598], [-4.643, 7.573, 16.601], [-3.418, 5.704, 17.334], [-1.468, 9.624, 17.311], [1.464, 3.789, 17.402], [3.469, 7.663, 17.34], [-1.495, 3.994, 17.339], [0.562, 7.91, 17.326], [-4.377, 9.849, 17.382], [-2.372, 13.772, 17.356], [-1.237, 6.126, 18.592], [0.746, 10.045, 18.536], [-4.141, 12.004, 18.56], [-6.138, 8.07, 18.575], [-3.132, 8.048, 18.582], [-1.206, 11.957, 18.579], [1.771, 6.084, 18.566], [-0.214, 2.172, 18.582], [0.122, 4.664, 18.59], [2.125, 8.589, 18.552], [-2.792, 10.53, 18.558], [-4.748, 6.633, 18.572], [-3.089, 4.148, 18.587], [-1.07, 8.092, 18.552], [-6.014, 10.043, 18.594], [-4.018, 13.975, 18.574], [-1.435, 3.97, 19.772], [0.551, 7.899, 19.757], [-4.366, 9.868, 19.787], [-2.386, 13.789, 19.78], [-3.428, 5.724, 19.794], [-1.453, 9.646, 19.78], [1.49, 3.757, 19.808], [3.451, 7.686, 19.783], [0.233, 5.635, 20.563], [2.195, 9.564, 20.557], [-2.708, 11.524, 20.571], [-4.673, 7.601, 20.57], [-1.765, 7.39, 20.592], [0.19, 11.314, 20.573], [-4.706, 13.277, 20.568], [-6.683, 9.348, 20.58], [-1.967, 5.235, 21.791], [0.005, 9.168, 21.778], [-4.918, 11.134, 21.791], [-6.887, 7.203, 21.789], [-0.043, 3.31, 21.783], [1.932, 7.238, 21.775], [-2.987, 9.195, 21.788], [-4.95, 5.269, 21.799], [-0.124, 7.201, 21.785], [-2.099, 3.269, 21.779], [-3.08, 13.095, 21.787], [-5.052, 9.161, 21.795], [-3.334, 6.697, 21.796], [-1.37, 10.623, 21.789], [1.573, 4.728, 21.784], [-0.398, 0.796, 21.78], [-1.75, 7.376, 23.004], [0.211, 11.317, 22.994], [-4.729, 13.287, 22.981], [-6.698, 9.353, 22.992], [0.242, 5.635, 23.006], [2.209, 9.575, 23.005], [-2.716, 11.527, 23.01], [-4.686, 7.587, 23.012], [-3.409, 5.722, 23.788], [-1.45, 9.653, 23.757], [1.476, 3.749, 23.792], [3.438, 7.688, 23.791], [-1.403, 3.972, 23.815], [0.57, 7.902, 23.79], [-4.379, 9.857, 23.787], [-2.421, 13.789, 23.805], [-1.181, 6.115, 25.026], [0.75, 10.051, 25.009], [-4.214, 12.023, 24.993], [-6.157, 8.069, 24.988], [-3.14, 8.045, 24.987], [-1.155, 12.023, 24.996], [1.763, 6.052, 24.991], [-0.211, 2.143, 25.017], [0.171, 4.632, 25.032], [2.123, 8.611, 25.014], [-2.81, 10.578, 24.951], [-4.779, 6.595, 25.009], [-3.024, 4.158, 25.02], [-1.068, 8.079, 24.986], [-6.02, 10.03, 24.989], [-4.059, 13.989, 25.002], [-1.38, 3.984, 26.256], [0.581, 7.872, 26.207], [-4.403, 9.862, 26.196], [-2.476, 13.836, 26.241], [-3.384, 5.74, 26.223], [-1.465, 9.664, 26.159], [1.49, 3.676, 26.273], [3.39, 7.661, 26.262]]}, "structure_relaxed_in_r2scan": {"lattice_angstrom": [[3.93, 7.861, 0.0], [-7.861, 7.861, 0.0], [-1.484, 0.198, 43.914]], "species": ["Ni", "Ni", "Ni", "Ni", "Ni", "Ni", "Ni", "Ni", "B", "B", "B", "B", "B", "B", "Ni", "Ni", "B", "B", "Ni", "Ni", "Ni", "Ni", "Ni", "Ni", "Ni", "Ni", "Ni", "Ni", "Ni", "Ni", "Ni", "Ni", "Ni", "Ni", "P", "Ni", "Ni", "Ni", "P", "Ni", "P", "Ni", "P", "Ni", "P", "P", "P", "Ni", "Ga", "Ga", "Ga", "Ga", "Ga", "Ga", "As", "As", "As", "As", "As", "As", "Ga", "Ga", "Ga", "Ga", "Ga", "Ga", "P", "P", "P", "P", "P", "P", "Ga", "Ga", "Ga", "Ga", "Ga", "Ga", "As", "As", "As", "As", "As", "As", "Ga", "Ga", "Ga", "Ga", "Ga", "Ga", "P", "P", "P", "P", "P", "P", "Ga", "Ga", "Ga", "Ga", "Ga", "Ga", "As", "As", "As", "As", "As", "As", "Ga", "Ga", "Ga", "Ga", "Ga", "Ga", "P", "P", "P", "P", "P", "P", "Ga", "Ga", "Ga", "Ga", "Ga", "Ga", "As", "As", "As", "As", "As", "As", "Ga", "Ga", "Ga", "Ga", "Ga", "Ga", "P", "P", "P", "P", "P", "P", "Ga", "Ga", "Ga", "Ga", "Ga", "Ga", "Ni", "As", "As", "As", "As", "As", "Ni", "As", "Ni", "Ni", "Ni", "P", "Ni", "Ni", "Ni", "Ni", "Ni", "Ni", "Ni", "Ni", "Ni", "Ni", "B", "Ni", "Ni", "Ni", "Ni", "Ni", "Ni", "B", "B", "B", "B", "B", "B", "B", "Ni", "Ni", "Ni", "Ni", "Ni", "Ni", "Ni", "Ni", "Ni", "Ni", "Ni", "Ni", "Ni", "Ni", "Ni", "Ni", "Ni", "Ni", "Ni", "Ni", "Ni", "Ni", "Ni", "Ni", "B", "B", "B", "B", "B", "B", "B", "B", "Ni", "Ni", "Ni", "Ni", "Ni", "Ni", "Ni", "Ni", "Ni", "Ni", "Ni", "Ni", "Ni", "Ni", "Ni", "Ni", "Ni", "Ni", "Ni", "Ni", "Ni", "Ni", "Ni", "Ni", "B", "B", "B", "B", "B", "B", "B", "B", "Ni", "Ni", "Ni", "Ni", "Ni", "Ni", "Ni", "Ni", "Ni", "Ni", "Ni", "Ni", "Ni", "Ni", "Ni", "Ni", "Ni", "Ni", "Ni", "Ni", "Ni", "Ni", "Ni", "Ni", "B", "B", "B", "B", "B", "B", "B", "B", "Ni", "Ni", "Ni", "Ni", "Ni", "Ni", "Ni", "Ni"], "cartesian_positions_angstrom": [[-1.255, 11.35, -17.035], [1.867, 5.405, -16.901], [-3.218, 7.393, -16.963], [-0.225, 1.548, -16.894], [-5.236, 9.09, -16.882], [-2.192, 3.274, -16.902], [-0.265, 7.23, -16.901], [-3.274, 13.082, -16.836], [0.124, 10.449, -15.933], [-3.491, 9.01, -15.8], [1.369, 6.942, -15.805], [-1.846, 6.509, -15.811], [-1.592, 12.824, -15.761], [-0.618, 3.213, -15.703], [1.427, 8.941, -15.783], [-3.459, 5.095, -15.745], [-6.821, 8.452, -15.69], [-4.702, 12.424, -15.547], [-1.468, 8.969, -15.71], [-0.364, 5.17, -15.678], [-3.398, 10.953, -15.633], [3.46, 7.041, -15.551], [1.448, 3.105, -15.529], [-5.502, 6.922, -15.547], [-1.137, 11.201, -14.669], [1.78, 5.472, -14.5], [-3.244, 7.44, -14.549], [-5.048, 9.07, -14.506], [-0.467, 1.614, -14.474], [-2.43, 3.199, -14.392], [0.09, 7.407, -14.289], [-2.929, 13.069, -14.278], [-1.737, 5.824, -13.807], [-4.742, 11.44, -13.552], [1.484, 9.006, -13.61], [-6.964, 7.772, -13.501], [-2.82, 9.675, -13.579], [-0.033, 3.967, -13.507], [-6.567, 10.115, -13.314], [-4.245, 5.163, -13.335], [-4.966, 7.183, -13.15], [2.344, 7.208, -12.838], [-1.815, 7.803, -12.817], [-0.479, 9.532, -12.901], [-2.074, 11.6, -12.695], [-2.078, 4.22, -12.49], [1.872, 5.061, -12.4], [-5.033, 9.193, -12.087], [0.6, 7.798, -11.324], [-3.913, 15.708, -11.273], [-3.962, 11.841, -11.234], [-3.496, 7.67, -11.112], [-0.01, 4.058, -11.081], [-4.006, 3.999, -11.118], [0.029, 9.774, -9.858], [-4.037, 9.81, -9.834], [0.005, 1.976, -9.793], [-3.864, 13.785, -9.725], [-0.034, 6.022, -9.697], [-3.912, 5.87, -9.581], [-1.968, 9.792, -8.407], [-1.958, 1.99, -8.33], [1.988, 5.909, -8.318], [-5.932, 9.827, -8.294], [-1.988, 13.766, -8.219], [-1.944, 5.914, -8.199], [-1.962, 11.748, -6.977], [-5.903, 7.879, -6.928], [1.964, 3.94, -6.962], [1.968, 7.878, -6.968], [-1.952, 3.922, -6.935], [-1.973, 7.901, -6.942], [-3.93, 3.931, -5.61], [-3.93, 7.862, -5.61], [-3.93, 11.792, -5.61], [0.0, 0.0, -5.61], [0.0, 3.931, -5.61], [0.0, 7.862, -5.61], [-3.93, 5.896, -4.171], [-3.93, 9.827, -4.171], [-3.93, 13.758, -4.171], [0.0, 1.965, -4.171], [0.0, 5.896, -4.171], [0.0, 9.827, -4.171], [-1.965, 13.758, -2.731], [-5.896, 9.827, -2.731], [1.965, 5.896, -2.731], [1.965, 9.827, -2.731], [-1.965, 5.896, -2.731], [-1.965, 9.827, -2.731], [-1.965, 11.792, -1.39], [-5.896, 7.862, -1.39], [1.965, 3.931, -1.39], [1.965, 7.862, -1.39], [-1.965, 3.931, -1.39], [-1.965, 7.862, -1.39], [-3.93, 3.931, -0.048], [-3.93, 7.862, -0.048], [-3.93, 11.792, -0.048], [0.0, 0.0, -0.048], [0.0, 3.931, -0.048], [0.0, 7.862, -0.048], [-3.93, 5.896, 1.39], [-3.93, 9.827, 1.39], [-3.93, 13.758, 1.39], [0.0, 1.965, 1.39], [0.0, 5.896, 1.39], [0.0, 9.827, 1.39], [-1.965, 13.758, 2.83], [-5.896, 9.827, 2.83], [1.965, 5.896, 2.83], [1.965, 9.827, 2.83], [-1.965, 5.896, 2.83], [-1.965, 9.827, 2.83], [-1.965, 11.792, 4.172], [-5.896, 7.862, 4.172], [1.965, 3.931, 4.172], [1.965, 7.862, 4.172], [-1.965, 3.931, 4.172], [-1.965, 7.862, 4.172], [-3.93, 3.931, 5.513], [-3.93, 7.862, 5.513], [-3.93, 11.792, 5.513], [0.0, 0.0, 5.513], [0.0, 3.931, 5.513], [0.0, 7.862, 5.513], [-3.964, 5.892, 6.948], [-3.934, 9.844, 6.987], [-3.912, 13.738, 6.948], [0.062, 1.981, 6.961], [0.025, 5.883, 6.931], [-0.081, 9.839, 6.939], [-1.987, 2.037, 8.24], [-1.961, 5.925, 8.316], [1.992, 5.802, 8.376], [-1.986, 13.673, 8.44], [-2.005, 9.895, 8.495], [-5.859, 9.894, 8.5], [2.038, 7.892, 9.48], [-2.08, 3.963, 9.606], [-1.966, 7.849, 9.683], [-5.872, 7.809, 9.746], [-2.06, 11.808, 9.95], [-5.878, 11.838, 9.949], [0.172, 7.916, 10.837], [3.897, 7.866, 10.919], [-0.186, 4.033, 10.978], [-3.936, 4.285, 11.147], [-4.162, 7.306, 11.271], [-3.956, 11.733, 11.662], [-1.953, 7.764, 11.873], [0.646, 9.939, 12.356], [-0.147, 1.99, 12.354], [1.948, 6.475, 12.447], [-1.395, 5.599, 12.721], [-3.491, 9.435, 12.794], [-3.687, 5.755, 12.973], [-2.238, 13.947, 13.281], [3.742, 7.616, 13.309], [0.329, 7.854, 13.299], [-1.358, 9.693, 13.486], [1.505, 3.696, 13.783], [-2.704, 11.681, 14.001], [-4.744, 13.074, 13.984], [-1.669, 1.752, 14.064], [-4.588, 7.792, 14.078], [0.276, 11.408, 14.084], [0.436, 5.588, 14.146], [-6.604, 9.456, 14.166], [-1.9, 7.403, 14.211], [-2.016, 5.148, 15.139], [-4.915, 5.322, 15.257], [-1.336, 10.706, 15.264], [1.978, 7.227, 15.275], [-3.026, 9.325, 15.294], [-6.771, 7.213, 15.341], [-4.934, 11.083, 15.387], [-0.078, 3.364, 15.383], [0.123, 9.243, 15.342], [-0.13, 7.268, 15.347], [-0.355, 0.732, 15.345], [-3.356, 6.661, 15.366], [-3.073, 13.085, 15.418], [-2.166, 3.204, 15.412], [-5.078, 9.114, 15.514], [1.6, 4.776, 15.614], [-2.68, 11.522, 16.534], [-4.656, 13.289, 16.54], [0.141, 11.346, 16.545], [-1.637, 1.695, 16.551], [-1.783, 7.349, 16.552], [-6.728, 9.373, 16.594], [0.153, 5.682, 16.582], [-4.616, 7.576, 16.597], [-3.427, 5.697, 17.339], [-1.477, 9.627, 17.307], [1.439, 3.788, 17.395], [3.456, 7.655, 17.341], [-1.471, 3.998, 17.346], [0.556, 7.916, 17.324], [-4.378, 9.843, 17.389], [-2.371, 13.778, 17.361], [-1.253, 6.126, 18.589], [0.736, 10.038, 18.539], [-4.168, 11.998, 18.557], [-6.155, 8.072, 18.571], [-3.139, 8.051, 18.579], [-1.216, 11.958, 18.573], [1.757, 6.088, 18.558], [-0.227, 2.172, 18.589], [0.119, 4.667, 18.596], [2.122, 8.584, 18.545], [-2.798, 10.529, 18.554], [-4.749, 6.634, 18.571], [-3.086, 4.143, 18.575], [-1.071, 8.094, 18.545], [-6.013, 10.048, 18.591], [-4.016, 13.971, 18.569], [-1.442, 3.976, 19.774], [0.548, 7.904, 19.757], [-4.368, 9.872, 19.789], [-2.386, 13.794, 19.781], [-3.447, 5.71, 19.795], [-1.469, 9.638, 19.777], [1.48, 3.75, 19.809], [3.436, 7.679, 19.781], [0.246, 5.64, 20.559], [2.205, 9.568, 20.559], [-2.694, 11.53, 20.565], [-4.661, 7.606, 20.567], [-1.758, 7.38, 20.59], [0.19, 11.306, 20.57], [-4.702, 13.275, 20.567], [-6.677, 9.341, 20.578], [-1.959, 5.237, 21.794], [0.012, 9.171, 21.775], [-4.906, 11.135, 21.79], [-6.882, 7.202, 21.782], [-0.034, 3.302, 21.781], [1.941, 7.232, 21.771], [-2.976, 9.19, 21.786], [-4.942, 5.262, 21.8], [-0.121, 7.201, 21.783], [-2.096, 3.267, 21.775], [-3.082, 13.092, 21.784], [-5.048, 9.161, 21.792], [-3.33, 6.7, 21.79], [-1.367, 10.627, 21.788], [1.578, 4.727, 21.779], [-0.394, 0.798, 21.777], [-1.746, 7.372, 23.0], [0.224, 11.314, 22.991], [-4.728, 13.28, 22.981], [-6.691, 9.342, 22.99], [0.256, 5.639, 23.0], [2.225, 9.58, 23.006], [-2.705, 11.533, 23.007], [-4.676, 7.591, 23.008], [-3.416, 5.716, 23.785], [-1.461, 9.648, 23.759], [1.461, 3.739, 23.784], [3.426, 7.68, 23.789], [-1.4, 3.978, 23.814], [0.567, 7.908, 23.78], [-4.381, 9.861, 23.788], [-2.43, 13.8, 23.796], [-1.184, 6.117, 25.022], [0.728, 10.043, 25.002], [-4.233, 12.013, 24.991], [-6.174, 8.071, 24.992], [-3.157, 8.044, 24.977], [-1.17, 12.026, 24.984], [1.752, 6.055, 24.99], [-0.22, 2.153, 25.015], [0.173, 4.632, 25.033], [2.118, 8.613, 25.013], [-2.811, 10.584, 24.944], [-4.786, 6.595, 24.997], [-3.022, 4.154, 25.02], [-1.065, 8.086, 24.984], [-6.014, 10.034, 24.997], [-4.063, 13.984, 25.004], [-1.378, 4.002, 26.258], [0.58, 7.868, 26.195], [-4.387, 9.861, 26.203], [-2.466, 13.837, 26.223], [-3.402, 5.739, 26.214], [-1.498, 9.66, 26.167], [1.479, 3.675, 26.264], [3.383, 7.664, 26.254]]}}, {"contact_face": "(110)", "contact_strains_percent": [5.5, 1.2], "area_angstrom2": 77.2, "formula": "As20B27Ga45Ni93P25", "electron_barrier_eV": 1.13, "hole_barrier_eV": 0.68, "interface_energy_J_per_m2": 1.01, "rough_electron_barriers_at_the_semiconductors_upper_and_lower_faces_from_the_field_in_its_middle_eV": [1.06, 1.19], "depth_of_the_deepest_atom_whose_bonding_differs_from_the_bulks_angstrom": 4.3, "k_mesh": [4, 4, 1], "largest_force_eV_per_angstrom": 0.06, "relaxation_settled": true, "thickest_mixed_layer_angstrom": 1.4, "contact_atoms": 120, "contact_atoms_over_3.6_angstrom_from_the_semiconductors": 69, "structure_from_the_learned_potential": {"lattice_angstrom": [[-7.861, 3.931, 0.0], [-3.93, -7.861, 0.0], [0.422, -3.835, 39.437]], "species": ["Ni", "Ni", "B", "B", "Ni", "Ni", "Ni", "Ni", "Ni", "Ni", "Ni", "Ni", "Ni", "B", "B", "Ni", "B", "Ni", "P", "Ni", "P", "Ni", "P", "Ni", "Ni", "Ni", "P", "Ni", "Ni", "Ni", "P", "Ni", "Ga", "Ga", "Ga", "Ga", "Ga", "As", "As", "As", "As", "As", "Ga", "Ga", "Ga", "Ga", "Ga", "P", "P", "P", "P", "P", "Ga", "Ga", "Ga", "Ga", "Ga", "As", "As", "As", "As", "As", "Ga", "Ga", "Ga", "Ga", "Ga", "P", "P", "P", "P", "P", "Ga", "Ga", "Ga", "Ga", "Ga", "As", "As", "As", "As", "As", "Ga", "Ga", "Ga", "Ga", "Ga", "P", "P", "P", "P", "P", "Ga", "Ga", "Ga", "Ga", "Ga", "As", "As", "As", "As", "As", "Ga", "Ga", "Ga", "Ga", "Ga", "P", "P", "Ga", "P", "Ni", "Ga", "P", "P", "Ga", "Ga", "Ga", "Ni", "Ni", "Ni", "Ni", "Ni", "Ni", "Ni", "Ni", "Ni", "Ni", "B", "B", "Ni", "B", "Ni", "B", "Ni", "Ni", "Ni", "Ni", "Ni", "Ni", "Ni", "Ni", "B", "Ni", "B", "Ni", "Ni", "Ni", "B", "B", "Ni", "Ni", "Ni", "Ni", "Ni", "Ni", "Ni", "Ni", "B", "B", "Ni", "Ni", "Ni", "Ni", "B", "B", "Ni", "Ni", "Ni", "Ni", "Ni", "Ni", "Ni", "Ni", "B", "B", "Ni", "Ni", "Ni", "Ni", "B", "B", "Ni", "Ni", "Ni", "Ni", "Ni", "Ni", "Ni", "Ni", "B", "B", "Ni", "Ni", "Ni", "Ni", "B", "B", "Ni", "Ni", "Ni", "Ni", "Ni", "Ni", "Ni", "Ni", "B", "B", "Ni", "Ni"], "cartesian_positions_angstrom": [[-10.814, -3.679, -15.882], [-8.876, 0.323, -15.862], [-1.073, -0.045, -15.775], [-3.051, -4.013, -15.738], [-5.165, 2.378, -15.428], [-7.056, -1.523, -15.427], [-4.6, -2.723, -15.349], [-2.703, 1.212, -15.344], [-4.244, -5.558, -15.316], [-6.685, -4.046, -15.196], [-2.409, -1.433, -15.151], [-4.847, -0.196, -15.068], [-9.644, -1.778, -14.886], [-6.937, 0.386, -14.847], [-8.658, -3.573, -14.866], [-7.776, 2.196, -14.68], [-5.844, -2.034, -13.959], [-1.098, 0.22, -13.655], [-5.536, -5.522, -13.666], [-3.178, -3.962, -13.585], [-3.359, 0.371, -13.403], [-10.068, -3.854, -13.396], [-5.949, 1.806, -13.399], [-8.489, -0.024, -13.386], [-7.789, -5.253, -13.33], [-7.818, -2.557, -13.326], [-1.828, -2.151, -13.202], [-4.029, -1.667, -13.046], [-6.16, -0.338, -12.941], [-5.681, -3.631, -12.838], [-9.821, -1.69, -12.735], [-7.794, 2.185, -12.194], [-3.798, -7.357, -11.575], [-7.512, -3.889, -11.272], [-4.148, -3.786, -11.159], [-4.568, -0.094, -11.121], [-7.524, -0.101, -11.046], [-3.962, 1.956, -9.869], [-7.833, 2.055, -9.826], [-3.941, -5.802, -9.76], [-3.927, -1.926, -9.648], [-7.84, -2.051, -9.658], [-5.882, 2.011, -8.358], [-5.945, -5.953, -8.357], [-1.906, -1.95, -8.33], [-9.838, -1.966, -8.289], [-5.891, -1.991, -8.206], [-9.832, -3.928, -6.954], [-1.958, -3.917, -6.969], [-5.903, -3.993, -6.952], [-5.896, 0.035, -6.964], [-1.958, -0.01, -6.959], [-7.861, -3.931, -5.61], [-7.861, 0.0, -5.61], [-3.93, -3.931, -5.61], [-3.93, 0.0, -5.61], [0.0, 0.0, -5.61], [-7.861, -1.965, -4.171], [-7.861, 1.965, -4.171], [-3.93, -1.965, -4.171], [-3.93, 1.965, -4.171], [-3.93, -5.896, -4.171], [-9.826, -1.965, -2.731], [-1.965, -1.965, -2.731], [-5.896, -1.965, -2.731], [-5.896, 1.965, -2.731], [-5.896, -5.896, -2.731], [-9.826, -3.931, -1.39], [-1.965, -3.931, -1.39], [-5.896, -3.931, -1.39], [-5.896, 0.0, -1.39], [-1.965, 0.0, -1.39], [-7.861, -3.931, -0.048], [-7.861, 0.0, -0.048], [-3.93, -3.931, -0.048], [-3.93, 0.0, -0.048], [0.0, 0.0, -0.048], [-7.861, -1.965, 1.39], [-7.861, 1.965, 1.39], [-3.93, -1.965, 1.39], [-3.93, 1.965, 1.39], [-3.93, -5.896, 1.39], [-9.826, -1.965, 2.83], [-1.965, -1.965, 2.83], [-5.896, -1.965, 2.83], [-5.896, 1.965, 2.83], [-5.896, -5.896, 2.83], [-9.826, -3.931, 4.172], [-1.965, -3.931, 4.172], [-5.896, -3.931, 4.172], [-5.896, 0.0, 4.172], [-1.965, 0.0, 4.172], [-7.861, -3.931, 5.513], [-7.861, 0.0, 5.513], [-3.93, -3.931, 5.513], [-3.93, 0.0, 5.513], [0.0, 0.0, 5.513], [-7.798, -1.999, 7.063], [-7.947, 1.978, 6.942], [-3.912, -1.948, 6.938], [-3.969, 1.945, 6.901], [-3.916, -5.875, 7.002], [-5.958, -6.389, 8.259], [-5.978, 1.983, 8.284], [-2.007, -1.352, 8.326], [-9.804, -2.183, 8.466], [-5.741, -2.098, 8.503], [-5.906, 0.027, 9.563], [-10.245, -4.077, 9.888], [-0.859, 0.273, 10.222], [-6.673, -5.504, 10.38], [-4.942, 2.187, 10.518], [-5.291, -3.4, 10.616], [-2.189, -1.979, 10.595], [-10.016, -1.229, 10.706], [-7.538, -0.579, 11.089], [-7.948, -3.848, 11.845], [-5.206, 0.026, 11.854], [-10.912, -3.107, 11.846], [-5.557, -6.146, 12.123], [-3.723, -1.924, 12.104], [-3.518, -4.482, 12.195], [-9.229, 0.671, 12.089], [-1.289, -0.795, 12.216], [-6.725, 2.21, 12.371], [-8.908, -1.812, 12.501], [-6.252, -2.263, 12.651], [-4.024, 1.767, 12.82], [-3.065, -0.118, 12.809], [-5.331, -4.2, 12.843], [-7.265, -0.08, 13.546], [-8.227, 1.75, 13.603], [-9.316, -4.016, 13.761], [-10.439, -2.334, 13.713], [-4.656, -0.434, 14.104], [-6.756, -4.258, 14.147], [-4.375, -5.554, 14.22], [-2.324, -1.706, 14.184], [-4.42, -3.089, 14.216], [-7.822, 3.712, 14.212], [-2.386, 0.795, 14.362], [-9.914, -0.368, 14.32], [-5.986, -1.855, 14.659], [-6.016, 1.716, 14.683], [-7.89, -5.785, 14.772], [-8.018, -2.137, 14.745], [-10.399, -2.554, 15.674], [-8.355, 1.32, 15.557], [-4.605, -6.894, 15.726], [-2.567, -2.929, 15.735], [-8.63, -4.467, 16.09], [-6.62, -0.518, 16.025], [-6.18, -5.556, 16.208], [-4.186, -1.678, 16.174], [-4.267, 0.808, 16.252], [-6.233, -3.06, 16.248], [-1.896, -0.521, 16.334], [-3.882, -4.346, 16.326], [-6.244, 1.367, 16.626], [-8.212, -2.586, 16.673], [-7.219, 3.213, 16.678], [-9.157, -0.706, 16.697], [-4.37, -6.499, 17.651], [-2.4, -2.58, 17.674], [-5.309, -4.614, 17.733], [-3.36, -0.707, 17.716], [-9.655, -2.818, 18.055], [-7.689, 1.102, 18.019], [-7.294, -4.115, 18.153], [-5.342, -0.19, 18.148], [-5.41, 2.299, 18.191], [-7.356, -1.618, 18.191], [-2.949, 1.186, 18.306], [-4.907, -2.73, 18.314], [-10.927, -4.288, 18.624], [-8.948, -0.368, 18.646], [-1.197, -0.714, 18.716], [-3.163, -4.655, 18.708], [-5.48, -5.007, 19.661], [-3.523, -1.08, 19.654], [-7.551, -5.369, 19.684], [-5.595, -1.431, 19.692], [-3.716, -6.924, 20.045], [-1.774, -2.998, 20.035], [-9.143, -4.101, 20.102], [-7.197, -0.173, 20.119], [-7.246, 2.314, 20.172], [-9.224, -1.616, 20.21], [-4.884, 1.04, 20.262], [-6.858, -2.882, 20.283], [-1.362, -1.12, 20.648], [-3.33, -5.03, 20.643], [-2.303, 0.766, 20.686], [-4.279, -3.15, 20.718], [-7.323, -4.982, 21.607], [-5.377, -1.05, 21.617], [-8.333, -3.138, 21.64], [-6.332, 0.813, 21.634], [-4.741, -5.24, 22.069], [-2.812, -1.351, 22.053], [-10.294, -2.628, 22.156], [-8.308, 1.259, 22.075], [-0.515, -0.148, 22.173], [-2.464, -4.073, 22.174], [-5.915, 2.701, 22.221], [-7.892, -1.276, 22.284], [-5.991, -6.733, 22.603], [-4.048, -2.877, 22.68], [-4.114, 0.795, 22.655], [-6.102, -3.136, 22.684]]}, "structure_relaxed_in_r2scan": {"lattice_angstrom": [[-7.861, 3.931, 0.0], [-3.93, -7.861, 0.0], [0.476, -3.863, 39.406]], "species": ["Ni", "Ni", "B", "B", "Ni", "Ni", "Ni", "Ni", "Ni", "Ni", "Ni", "Ni", "Ni", "B", "B", "Ni", "B", "Ni", "P", "Ni", "P", "Ni", "P", "Ni", "Ni", "Ni", "P", "Ni", "Ni", "Ni", "P", "Ni", "Ga", "Ga", "Ga", "Ga", "Ga", "As", "As", "As", "As", "As", "Ga", "Ga", "Ga", "Ga", "Ga", "P", "P", "P", "P", "P", "Ga", "Ga", "Ga", "Ga", "Ga", "As", "As", "As", "As", "As", "Ga", "Ga", "Ga", "Ga", "Ga", "P", "P", "P", "P", "P", "Ga", "Ga", "Ga", "Ga", "Ga", "As", "As", "As", "As", "As", "Ga", "Ga", "Ga", "Ga", "Ga", "P", "P", "P", "P", "P", "Ga", "Ga", "Ga", "Ga", "Ga", "As", "As", "As", "As", "As", "Ga", "Ga", "Ga", "Ga", "Ga", "P", "P", "Ga", "P", "Ni", "Ga", "P", "P", "Ga", "Ga", "Ga", "Ni", "Ni", "Ni", "Ni", "Ni", "Ni", "Ni", "Ni", "Ni", "Ni", "B", "B", "Ni", "B", "Ni", "B", "Ni", "Ni", "Ni", "Ni", "Ni", "Ni", "Ni", "Ni", "B", "Ni", "B", "Ni", "Ni", "Ni", "B", "B", "Ni", "Ni", "Ni", "Ni", "Ni", "Ni", "Ni", "Ni", "B", "B", "Ni", "Ni", "Ni", "Ni", "B", "B", "Ni", "Ni", "Ni", "Ni", "Ni", "Ni", "Ni", "Ni", "B", "B", "Ni", "Ni", "Ni", "Ni", "B", "B", "Ni", "Ni", "Ni", "Ni", "Ni", "Ni", "Ni", "Ni", "B", "B", "Ni", "Ni", "Ni", "Ni", "B", "B", "Ni", "Ni", "Ni", "Ni", "Ni", "Ni", "Ni", "Ni", "B", "B", "Ni", "Ni"], "cartesian_positions_angstrom": [[-10.822, -3.676, -15.875], [-8.912, 0.325, -15.844], [-1.067, -0.016, -15.768], [-3.083, -4.018, -15.732], [-5.193, 2.396, -15.424], [-7.081, -1.514, -15.41], [-4.602, -2.695, -15.35], [-2.702, 1.223, -15.327], [-4.259, -5.586, -15.296], [-6.664, -4.026, -15.184], [-2.407, -1.407, -15.16], [-4.858, -0.151, -15.04], [-9.647, -1.8, -14.875], [-6.946, 0.382, -14.812], [-8.623, -3.575, -14.831], [-7.776, 2.196, -14.688], [-5.854, -2.017, -13.952], [-1.071, 0.225, -13.663], [-5.522, -5.524, -13.615], [-3.193, -3.973, -13.598], [-3.338, 0.407, -13.376], [-10.062, -3.85, -13.372], [-5.939, 1.802, -13.389], [-8.512, -0.04, -13.395], [-7.8, -5.214, -13.357], [-7.818, -2.548, -13.294], [-1.827, -2.164, -13.233], [-4.019, -1.651, -13.067], [-6.172, -0.334, -12.922], [-5.671, -3.617, -12.839], [-9.823, -1.685, -12.706], [-7.807, 2.185, -12.206], [-3.809, -7.389, -11.54], [-7.516, -3.914, -11.279], [-4.126, -3.816, -11.165], [-4.549, -0.089, -11.137], [-7.56, -0.102, -11.051], [-3.953, 1.951, -9.853], [-7.841, 2.042, -9.814], [-3.938, -5.812, -9.737], [-3.91, -1.931, -9.657], [-7.836, -2.061, -9.668], [-5.879, 2.011, -8.352], [-5.942, -5.949, -8.335], [-1.91, -1.955, -8.317], [-9.827, -1.974, -8.278], [-5.882, -1.994, -8.213], [-9.832, -3.933, -6.945], [-1.958, -3.923, -6.962], [-5.9, -3.986, -6.945], [-5.895, 0.03, -6.962], [-1.958, -0.011, -6.95], [-7.861, -3.931, -5.61], [-7.861, 0.0, -5.61], [-3.93, -3.931, -5.61], [-3.93, 0.0, -5.61], [0.0, 0.0, -5.61], [-7.861, -1.965, -4.171], [-7.861, 1.965, -4.171], [-3.93, -1.965, -4.171], [-3.93, 1.965, -4.171], [-3.93, -5.896, -4.171], [-9.826, -1.965, -2.731], [-1.965, -1.965, -2.731], [-5.896, -1.965, -2.731], [-5.896, 1.965, -2.731], [-5.896, -5.896, -2.731], [-9.826, -3.931, -1.39], [-1.965, -3.931, -1.39], [-5.896, -3.931, -1.39], [-5.896, 0.0, -1.39], [-1.965, 0.0, -1.39], [-7.861, -3.931, -0.048], [-7.861, 0.0, -0.048], [-3.93, -3.931, -0.048], [-3.93, 0.0, -0.048], [0.0, 0.0, -0.048], [-7.861, -1.965, 1.39], [-7.861, 1.965, 1.39], [-3.93, -1.965, 1.39], [-3.93, 1.965, 1.39], [-3.93, -5.896, 1.39], [-9.826, -1.965, 2.83], [-1.965, -1.965, 2.83], [-5.896, -1.965, 2.83], [-5.896, 1.965, 2.83], [-5.896, -5.896, 2.83], [-9.826, -3.931, 4.172], [-1.965, -3.931, 4.172], [-5.896, -3.931, 4.172], [-5.896, 0.0, 4.172], [-1.965, 0.0, 4.172], [-7.861, -3.931, 5.513], [-7.861, 0.0, 5.513], [-3.93, -3.931, 5.513], [-3.93, 0.0, 5.513], [0.0, 0.0, 5.513], [-7.79, -1.995, 7.056], [-7.946, 1.969, 6.942], [-3.909, -1.948, 6.939], [-3.973, 1.949, 6.897], [-3.927, -5.872, 7.0], [-5.973, -6.432, 8.26], [-5.974, 1.981, 8.286], [-2.006, -1.331, 8.327], [-9.804, -2.168, 8.461], [-5.737, -2.101, 8.521], [-5.924, 0.03, 9.573], [-10.254, -4.054, 9.844], [-0.834, 0.257, 10.254], [-6.681, -5.513, 10.379], [-4.953, 2.205, 10.534], [-5.354, -3.423, 10.633], [-2.191, -1.948, 10.617], [-10.003, -1.201, 10.713], [-7.575, -0.554, 11.082], [-7.962, -3.829, 11.844], [-5.222, 0.02, 11.855], [-10.884, -3.088, 11.851], [-5.557, -6.176, 12.136], [-3.748, -1.916, 12.113], [-3.536, -4.487, 12.213], [-9.254, 0.688, 12.126], [-1.284, -0.791, 12.261], [-6.715, 2.217, 12.409], [-8.892, -1.8, 12.52], [-6.271, -2.258, 12.657], [-4.025, 1.772, 12.822], [-3.074, -0.121, 12.82], [-5.346, -4.207, 12.855], [-7.255, -0.07, 13.564], [-8.237, 1.754, 13.62], [-9.314, -4.019, 13.772], [-10.447, -2.315, 13.712], [-4.67, -0.401, 14.116], [-6.775, -4.255, 14.154], [-4.39, -5.549, 14.23], [-2.346, -1.709, 14.187], [-4.439, -3.09, 14.229], [-7.818, 3.728, 14.231], [-2.399, 0.799, 14.376], [-9.912, -0.35, 14.334], [-6.002, -1.824, 14.658], [-6.047, 1.731, 14.708], [-7.917, -5.777, 14.77], [-8.032, -2.139, 14.75], [-10.402, -2.555, 15.676], [-8.377, 1.332, 15.57], [-4.61, -6.88, 15.734], [-2.588, -2.929, 15.733], [-8.648, -4.464, 16.11], [-6.638, -0.506, 16.04], [-6.176, -5.536, 16.204], [-4.186, -1.662, 16.169], [-4.269, 0.835, 16.259], [-6.241, -3.039, 16.245], [-1.894, -0.51, 16.335], [-3.889, -4.353, 16.327], [-6.241, 1.367, 16.648], [-8.22, -2.586, 16.676], [-7.224, 3.21, 16.693], [-9.159, -0.706, 16.706], [-4.371, -6.498, 17.649], [-2.393, -2.574, 17.66], [-5.307, -4.617, 17.739], [-3.356, -0.702, 17.714], [-9.665, -2.81, 18.059], [-7.697, 1.099, 18.03], [-7.286, -4.118, 18.147], [-5.33, -0.199, 18.142], [-5.412, 2.297, 18.208], [-7.363, -1.623, 18.194], [-2.934, 1.186, 18.304], [-4.9, -2.734, 18.297], [-10.922, -4.28, 18.628], [-8.949, -0.37, 18.643], [-1.189, -0.715, 18.72], [-3.158, -4.65, 18.712], [-5.474, -5.017, 19.658], [-3.511, -1.093, 19.642], [-7.544, -5.364, 19.675], [-5.578, -1.438, 19.679], [-3.718, -6.921, 20.05], [-1.769, -3.001, 20.035], [-9.122, -4.09, 20.097], [-7.166, -0.171, 20.108], [-7.228, 2.32, 20.167], [-9.209, -1.608, 20.204], [-4.852, 1.03, 20.26], [-6.833, -2.889, 20.278], [-1.346, -1.13, 20.641], [-3.317, -5.036, 20.636], [-2.289, 0.744, 20.693], [-4.271, -3.156, 20.708], [-7.296, -4.992, 21.595], [-5.35, -1.064, 21.6], [-8.311, -3.148, 21.635], [-6.3, 0.799, 21.62], [-4.72, -5.225, 22.07], [-2.794, -1.358, 22.055], [-10.268, -2.652, 22.133], [-8.274, 1.242, 22.048], [-0.483, -0.179, 22.165], [-2.438, -4.078, 22.151], [-5.879, 2.675, 22.204], [-7.852, -1.294, 22.265], [-5.941, -6.734, 22.596], [-4.022, -2.902, 22.664], [-4.069, 0.776, 22.647], [-6.082, -3.147, 22.686]]}}, {"contact_face": "(001)", "contact_strains_percent": [6.4, 0.5], "area_angstrom2": 108.1, "formula": "As28B42Ga63Ni129P35", "electron_barrier_eV": 1.01, "hole_barrier_eV": 0.8, "interface_energy_J_per_m2": 1.27, "depth_of_the_deepest_atom_whose_bonding_differs_from_the_bulks_angstrom": 4.1, "k_mesh": [4, 2, 1], "largest_force_eV_per_angstrom": 0.041, "relaxation_settled": true, "thickest_mixed_layer_angstrom": 0.6, "contact_atoms": 171, "contact_atoms_over_3.6_angstrom_from_the_semiconductors": 112, "structure_from_the_learned_potential": {"lattice_angstrom": [[3.93, 7.861, 0.0], [-11.791, 3.931, 0.0], [4.609, -3.452, 39.764]], "species": ["Ni", "Ni", "Ni", "Ni", "Ni", "Ni", "Ni", "Ni", "Ni", "Ni", "Ni", "Ni", "Ni", "Ni", "Ni", "B", "B", "B", "B", "B", "B", "B", "Ni", "Ni", "Ni", "Ni", "Ni", "Ni", "Ni", "Ni", "Ni", "B", "Ni", "Ni", "Ni", "Ni", "B", "Ni", "Ni", "Ni", "Ni", "Ni", "P", "P", "Ni", "P", "P", "P", "P", "P", "Ga", "Ga", "Ga", "Ga", "Ga", "Ga", "Ga", "As", "As", "As", "As", "As", "As", "As", "Ga", "Ga", "Ga", "Ga", "Ga", "Ga", "Ga", "P", "P", "P", "P", "P", "P", "P", "Ga", "Ga", "Ga", "Ga", "Ga", "Ga", "Ga", "As", "As", "As", "As", "As", "As", "As", "Ga", "Ga", "Ga", "Ga", "Ga", "Ga", "Ga", "P", "P", "P", "P", "P", "P", "P", "Ga", "Ga", "Ga", "Ga", "Ga", "Ga", "Ga", "As", "As", "As", "As", "As", "As", "As", "Ga", "Ga", "Ga", "Ga", "Ga", "Ga", "Ga", "P", "P", "P", "P", "P", "P", "P", "Ga", "Ga", "Ga", "Ga", "Ga", "Ga", "Ga", "As", "As", "As", "As", "As", "As", "As", "Ga", "Ga", "Ga", "Ga", "Ga", "Ga", "Ga", "P", "P", "P", "P", "P", "P", "P", "Ga", "Ni", "Ni", "Ga", "Ga", "Ga", "Ga", "Ga", "Ga", "Ni", "Ni", "Ni", "Ni", "Ni", "B", "Ni", "Ni", "Ni", "B", "Ni", "B", "Ni", "Ni", "Ni", "Ni", "Ni", "Ni", "Ni", "Ni", "Ni", "B", "B", "B", "B", "B", "B", "Ni", "Ni", "Ni", "Ni", "Ni", "Ni", "Ni", "Ni", "Ni", "Ni", "Ni", "Ni", "Ni", "Ni", "Ni", "Ni", "Ni", "Ni", "B", "B", "B", "B", "B", "B", "Ni", "Ni", "Ni", "Ni", "Ni", "Ni", "Ni", "Ni", "Ni", "Ni", "Ni", "Ni", "Ni", "Ni", "Ni", "Ni", "Ni", "Ni", "B", "B", "B", "B", "B", "B", "Ni", "Ni", "Ni", "Ni", "Ni", "Ni", "Ni", "Ni", "Ni", "Ni", "Ni", "Ni", "Ni", "Ni", "Ni", "Ni", "Ni", "Ni", "B", "B", "B", "B", "B", "B", "Ni", "Ni", "Ni", "Ni", "Ni", "Ni", "Ni", "Ni", "Ni", "Ni", "Ni", "Ni", "Ni", "Ni", "Ni", "Ni", "Ni", "Ni", "B", "B", "B", "B", "B", "B", "Ni", "Ni", "Ni"], "cartesian_positions_angstrom": [[-10.312, 3.783, -16.854], [-4.522, 2.712, -16.835], [-5.036, 5.22, -16.832], [0.748, 4.051, -16.771], [0.245, 6.52, -16.754], [-5.871, 9.246, -16.642], [-2.524, 5.819, -15.947], [2.899, 7.157, -15.909], [-1.982, 3.368, -15.896], [-7.629, 4.525, -15.91], [-3.226, 9.923, -15.903], [-6.649, 6.865, -15.884], [-8.363, 8.682, -15.839], [-0.02, 1.732, -15.825], [-1.321, 8.231, -15.839], [-3.737, 4.225, -15.712], [1.564, 5.565, -15.609], [-8.913, 2.956, -15.631], [-3.162, 7.827, -15.135], [-1.849, 1.347, -15.065], [-8.344, 6.236, -14.894], [-6.543, 8.532, -14.911], [-5.526, 3.788, -14.931], [-9.778, 4.816, -14.857], [-0.327, 5.07, -14.863], [-3.684, 2.028, -14.647], [1.66, 3.431, -14.598], [-4.496, 6.381, -14.631], [-6.755, 10.416, -14.55], [0.929, 7.549, -14.548], [-4.72, 8.858, -14.355], [-0.691, 8.315, -13.92], [-1.909, 6.749, -13.859], [-1.006, 2.796, -13.788], [2.366, 5.724, -13.757], [-2.214, 9.492, -13.737], [0.731, 1.907, -13.742], [-0.567, 0.388, -13.72], [-3.393, 4.272, -13.705], [-6.689, 5.559, -13.705], [-8.106, 3.386, -13.694], [-7.721, 7.789, -13.562], [-1.482, 4.771, -12.969], [-5.603, 7.373, -12.945], [-9.144, 5.864, -12.843], [-10.14, 3.877, -12.803], [-5.908, 3.637, -12.827], [1.748, 7.381, -12.5], [1.983, 4.023, -12.472], [-1.904, 8.046, -12.145], [-3.899, 3.924, -11.398], [-7.884, 3.922, -11.328], [3.79, 7.842, -11.211], [-7.732, 7.818, -11.186], [-0.031, 4.036, -11.198], [-4.041, 7.809, -11.136], [0.051, 7.853, -10.917], [-0.045, 1.991, -9.821], [-3.949, 5.806, -9.775], [-7.833, 5.843, -9.794], [-7.832, 9.806, -9.758], [-4.0, 9.852, -9.795], [-3.857, 2.076, -9.744], [-0.004, 5.859, -9.586], [-5.909, 1.981, -8.374], [-9.844, 5.895, -8.37], [-5.883, 5.849, -8.299], [-1.936, 2.002, -8.277], [-5.895, 9.854, -8.282], [-2.022, 5.888, -8.266], [2.007, 5.867, -8.262], [-9.832, 3.957, -6.965], [1.976, 3.895, -6.961], [-5.904, 3.904, -6.959], [-5.897, 7.851, -6.978], [1.978, 7.867, -6.964], [-1.965, 3.937, -6.924], [-1.977, 7.883, -6.982], [-7.861, 3.931, -5.61], [-7.861, 7.862, -5.61], [-3.93, 3.931, -5.61], [-3.93, 7.862, -5.61], [0.0, 0.0, -5.61], [0.0, 3.931, -5.61], [0.0, 7.862, -5.61], [-7.861, 5.896, -4.171], [-7.861, 9.827, -4.171], [-3.93, 5.896, -4.171], [-3.93, 9.827, -4.171], [0.0, 1.965, -4.171], [0.0, 5.896, -4.171], [-3.93, 1.965, -4.171], [-9.826, 5.896, -2.731], [1.965, 5.896, -2.731], [-5.896, 5.896, -2.731], [-5.896, 9.827, -2.731], [-1.965, 1.965, -2.731], [-1.965, 5.896, -2.731], [-1.965, 9.827, -2.731], [-9.826, 3.931, -1.39], [1.965, 3.931, -1.39], [-5.896, 3.931, -1.39], [-5.896, 7.862, -1.39], [1.965, 7.862, -1.39], [-1.965, 3.931, -1.39], [-1.965, 7.862, -1.39], [-7.861, 3.931, -0.048], [-7.861, 7.862, -0.048], [-3.93, 3.931, -0.048], [-3.93, 7.862, -0.048], [0.0, 0.0, -0.048], [0.0, 3.931, -0.048], [0.0, 7.862, -0.048], [-7.861, 5.896, 1.39], [-7.861, 9.827, 1.39], [-3.93, 5.896, 1.39], [-3.93, 9.827, 1.39], [0.0, 1.965, 1.39], [0.0, 5.896, 1.39], [-3.93, 1.965, 1.39], [-9.826, 5.896, 2.83], [1.965, 5.896, 2.83], [-5.896, 5.896, 2.83], [-5.896, 9.827, 2.83], [-1.965, 1.965, 2.83], [-1.965, 5.896, 2.83], [-1.965, 9.827, 2.83], [-9.826, 3.931, 4.172], [1.965, 3.931, 4.172], [-5.896, 3.931, 4.172], [-5.896, 7.862, 4.172], [1.965, 7.862, 4.172], [-1.965, 3.931, 4.172], [-1.965, 7.862, 4.172], [-7.861, 3.931, 5.513], [-7.861, 7.862, 5.513], [-3.93, 3.931, 5.513], [-3.93, 7.862, 5.513], [0.0, 0.0, 5.513], [0.0, 3.931, 5.513], [0.0, 7.862, 5.513], [-7.769, 5.89, 6.925], [-7.813, 9.85, 6.932], [-3.979, 5.902, 6.974], [-3.897, 9.82, 7.018], [-0.075, 1.953, 6.92], [0.031, 5.917, 6.956], [-3.993, 1.931, 6.974], [-9.811, 5.817, 8.162], [2.042, 6.024, 8.349], [-1.97, 5.954, 8.323], [-2.045, 1.922, 8.373], [-5.897, 9.777, 8.421], [-5.894, 5.884, 8.536], [-5.88, 1.959, 8.545], [-9.761, 7.841, 9.407], [-2.14, 3.959, 9.654], [-9.804, 3.966, 9.611], [-6.047, 7.886, 9.877], [-2.038, 7.795, 9.862], [-5.825, 3.922, 9.921], [1.89, 7.793, 10.04], [0.005, 3.869, 10.588], [-1.548, 1.976, 10.741], [1.712, 5.626, 10.949], [-7.963, 4.092, 11.011], [-8.22, 7.331, 11.076], [-4.091, 7.638, 11.158], [-3.716, 4.858, 11.235], [-0.126, 7.292, 11.245], [-11.2, 4.734, 11.318], [-5.681, 3.791, 12.232], [2.534, 7.85, 12.212], [-6.272, 8.078, 12.281], [-2.254, 6.848, 12.433], [-7.04, 10.417, 12.465], [1.365, 4.296, 12.507], [-1.057, 9.254, 12.536], [-7.287, 5.685, 12.533], [-0.328, 5.209, 12.561], [-5.239, 9.772, 12.542], [0.194, 2.708, 12.605], [-3.918, 2.992, 12.596], [-2.396, 2.026, 13.176], [-8.078, 3.328, 13.241], [-4.751, 6.222, 13.202], [-3.753, 8.734, 13.233], [-8.967, 7.266, 13.339], [2.317, 5.762, 13.344], [-2.877, 4.466, 13.376], [-10.16, 4.842, 13.528], [0.276, 7.468, 13.565], [-7.683, 8.893, 13.705], [-6.362, 2.361, 13.68], [-1.135, 3.626, 13.785], [2.136, 7.95, 14.206], [-8.244, 5.365, 14.254], [-3.037, 6.63, 14.249], [-5.868, 9.428, 14.447], [-4.576, 2.866, 14.498], [0.705, 4.127, 14.541], [-6.368, 4.584, 14.515], [-6.844, 7.042, 14.508], [-7.874, 11.068, 14.571], [-1.813, 8.25, 14.6], [-0.52, 1.681, 14.64], [-1.268, 5.796, 14.636], [-4.352, 7.631, 15.364], [-3.014, 1.096, 15.436], [-3.878, 5.197, 15.439], [-9.049, 3.86, 15.44], [-9.589, 6.277, 15.456], [1.413, 6.479, 15.474], [-1.923, 3.499, 15.598], [-8.45, 8.712, 15.556], [-3.209, 10.085, 15.509], [-0.403, 7.338, 15.756], [-10.883, 4.666, 15.733], [-5.642, 6.053, 15.798], [-3.77, 3.036, 16.378], [1.495, 4.333, 16.389], [-5.05, 9.615, 16.319], [-2.254, 6.862, 16.618], [3.002, 8.156, 16.642], [-7.473, 5.576, 16.543], [-5.561, 3.886, 16.677], [-0.289, 5.188, 16.698], [-6.852, 10.43, 16.648], [-1.122, 9.29, 16.67], [0.188, 2.735, 16.7], [-6.324, 7.998, 16.687], [-2.448, 2.083, 17.557], [-8.986, 7.31, 17.553], [-3.751, 8.643, 17.507], [-2.954, 4.539, 17.558], [2.308, 5.823, 17.57], [-8.162, 3.229, 17.543], [0.378, 7.514, 17.615], [-10.115, 4.881, 17.616], [-4.861, 6.213, 17.635], [-6.38, 2.377, 17.855], [-1.148, 3.695, 17.861], [-7.679, 8.927, 17.856], [2.213, 7.955, 18.494], [-8.269, 5.352, 18.411], [-3.024, 6.663, 18.48], [-4.55, 2.842, 18.69], [0.701, 4.141, 18.714], [-5.842, 9.407, 18.686], [-1.229, 5.826, 18.773], [-7.77, 11.06, 18.76], [-6.48, 4.529, 18.784], [-1.728, 8.278, 18.777], [-0.419, 1.708, 18.777], [-6.968, 6.96, 18.781], [-3.064, 1.045, 19.628], [-9.561, 6.293, 19.642], [-4.364, 7.624, 19.621], [1.35, 6.462, 19.655], [-9.073, 3.871, 19.649], [-3.875, 5.169, 19.658], [-1.923, 3.493, 19.727], [-8.476, 8.732, 19.723], [-3.223, 10.055, 19.718], [-0.425, 7.32, 19.983], [-10.881, 4.696, 19.957], [-5.658, 6.017, 19.98], [-3.768, 3.056, 20.541], [1.463, 4.362, 20.582], [-5.065, 9.608, 20.546], [-2.269, 6.856, 20.757], [2.983, 8.161, 20.765], [-7.481, 5.557, 20.838], [-5.563, 3.868, 20.888], [-0.368, 5.194, 20.904], [-6.856, 10.425, 20.85], [-1.123, 9.306, 20.89], [0.198, 2.746, 20.846], [-6.368, 7.982, 20.878], [-2.478, 2.061, 21.715], [-8.969, 7.33, 21.743], [-3.768, 8.647, 21.719], [-2.932, 4.534, 21.749], [2.306, 5.844, 21.743], [-8.156, 3.236, 21.761], [0.362, 7.504, 21.85], [-10.086, 4.892, 21.816], [-4.886, 6.195, 21.857], [-6.372, 2.376, 22.083], [-1.16, 3.643, 22.026], [-7.682, 8.943, 22.051], [2.222, 7.975, 22.626], [-8.254, 5.377, 22.728], [-3.065, 6.659, 22.566], [-4.543, 2.855, 22.954], [0.687, 4.165, 22.827], [-5.841, 9.389, 22.876]]}, "structure_relaxed_in_r2scan": {"lattice_angstrom": [[3.93, 7.861, 0.0], [-11.791, 3.931, 0.0], [4.602, -3.452, 39.73]], "species": ["Ni", "Ni", "Ni", "Ni", "Ni", "Ni", "Ni", "Ni", "Ni", "Ni", "Ni", "Ni", "Ni", "Ni", "Ni", "B", "B", "B", "B", "B", "B", "B", "Ni", "Ni", "Ni", "Ni", "Ni", "Ni", "Ni", "Ni", "Ni", "B", "Ni", "Ni", "Ni", "Ni", "B", "Ni", "Ni", "Ni", "Ni", "Ni", "P", "P", "Ni", "P", "P", "P", "P", "P", "Ga", "Ga", "Ga", "Ga", "Ga", "Ga", "Ga", "As", "As", "As", "As", "As", "As", "As", "Ga", "Ga", "Ga", "Ga", "Ga", "Ga", "Ga", "P", "P", "P", "P", "P", "P", "P", "Ga", "Ga", "Ga", "Ga", "Ga", "Ga", "Ga", "As", "As", "As", "As", "As", "As", "As", "Ga", "Ga", "Ga", "Ga", "Ga", "Ga", "Ga", "P", "P", "P", "P", "P", "P", "P", "Ga", "Ga", "Ga", "Ga", "Ga", "Ga", "Ga", "As", "As", "As", "As", "As", "As", "As", "Ga", "Ga", "Ga", "Ga", "Ga", "Ga", "Ga", "P", "P", "P", "P", "P", "P", "P", "Ga", "Ga", "Ga", "Ga", "Ga", "Ga", "Ga", "As", "As", "As", "As", "As", "As", "As", "Ga", "Ga", "Ga", "Ga", "Ga", "Ga", "Ga", "P", "P", "P", "P", "P", "P", "P", "Ga", "Ni", "Ni", "Ga", "Ga", "Ga", "Ga", "Ga", "Ga", "Ni", "Ni", "Ni", "Ni", "Ni", "B", "Ni", "Ni", "Ni", "B", "Ni", "B", "Ni", "Ni", "Ni", "Ni", "Ni", "Ni", "Ni", "Ni", "Ni", "B", "B", "B", "B", "B", "B", "Ni", "Ni", "Ni", "Ni", "Ni", "Ni", "Ni", "Ni", "Ni", "Ni", "Ni", "Ni", "Ni", "Ni", "Ni", "Ni", "Ni", "Ni", "B", "B", "B", "B", "B", "B", "Ni", "Ni", "Ni", "Ni", "Ni", "Ni", "Ni", "Ni", "Ni", "Ni", "Ni", "Ni", "Ni", "Ni", "Ni", "Ni", "Ni", "Ni", "B", "B", "B", "B", "B", "B", "Ni", "Ni", "Ni", "Ni", "Ni", "Ni", "Ni", "Ni", "Ni", "Ni", "Ni", "Ni", "Ni", "Ni", "Ni", "Ni", "Ni", "Ni", "B", "B", "B", "B", "B", "B", "Ni", "Ni", "Ni", "Ni", "Ni", "Ni", "Ni", "Ni", "Ni", "Ni", "Ni", "Ni", "Ni", "Ni", "Ni", "Ni", "Ni", "Ni", "B", "B", "B", "B", "B", "B", "Ni", "Ni", "Ni"], "cartesian_positions_angstrom": [[-10.314, 3.771, -16.835], [-4.508, 2.711, -16.815], [-5.024, 5.214, -16.826], [0.757, 4.05, -16.756], [0.231, 6.513, -16.749], [-5.852, 9.245, -16.648], [-2.526, 5.818, -15.931], [2.922, 7.162, -15.891], [-1.984, 3.367, -15.894], [-7.628, 4.515, -15.902], [-3.234, 9.915, -15.885], [-6.627, 6.859, -15.886], [-8.379, 8.659, -15.847], [-0.004, 1.727, -15.826], [-1.31, 8.24, -15.835], [-3.734, 4.231, -15.699], [1.568, 5.585, -15.602], [-8.91, 2.957, -15.612], [-3.157, 7.823, -15.106], [-1.842, 1.346, -15.035], [-8.325, 6.24, -14.886], [-6.552, 8.537, -14.942], [-5.524, 3.785, -14.916], [-9.76, 4.821, -14.854], [-0.318, 5.054, -14.864], [-3.68, 2.038, -14.63], [1.665, 3.421, -14.582], [-4.503, 6.363, -14.62], [-6.768, 10.405, -14.55], [0.942, 7.55, -14.564], [-4.74, 8.832, -14.335], [-0.676, 8.322, -13.923], [-1.885, 6.762, -13.841], [-0.993, 2.792, -13.796], [2.348, 5.717, -13.752], [-2.21, 9.476, -13.731], [0.735, 1.896, -13.763], [-0.556, 0.382, -13.707], [-3.379, 4.29, -13.705], [-6.693, 5.545, -13.716], [-8.123, 3.362, -13.672], [-7.701, 7.784, -13.576], [-1.473, 4.774, -12.964], [-5.614, 7.337, -12.915], [-9.12, 5.851, -12.822], [-10.152, 3.872, -12.817], [-5.942, 3.618, -12.81], [1.731, 7.372, -12.51], [2.0, 4.023, -12.448], [-1.931, 8.047, -12.122], [-3.937, 3.943, -11.4], [-7.921, 3.931, -11.319], [3.773, 7.864, -11.222], [-7.712, 7.826, -11.188], [-0.013, 4.045, -11.198], [-4.053, 7.807, -11.127], [0.036, 7.854, -10.926], [-0.041, 2.001, -9.815], [-3.954, 5.81, -9.754], [-7.829, 5.85, -9.775], [-7.84, 9.823, -9.767], [-4.008, 9.856, -9.784], [-3.864, 2.08, -9.749], [-0.001, 5.866, -9.584], [-5.907, 1.98, -8.37], [-9.842, 5.898, -8.361], [-5.887, 5.853, -8.281], [-1.941, 2.001, -8.278], [-5.906, 9.856, -8.278], [-2.015, 5.888, -8.258], [2.009, 5.874, -8.258], [-9.833, 3.957, -6.958], [1.976, 3.902, -6.953], [-5.901, 3.903, -6.948], [-5.9, 7.856, -6.966], [1.977, 7.871, -6.956], [-1.964, 3.936, -6.919], [-1.976, 7.884, -6.972], [-7.861, 3.931, -5.61], [-7.861, 7.862, -5.61], [-3.93, 3.931, -5.61], [-3.93, 7.862, -5.61], [0.0, 0.0, -5.61], [0.0, 3.931, -5.61], [0.0, 7.862, -5.61], [-7.861, 5.896, -4.171], [-7.861, 9.827, -4.171], [-3.93, 5.896, -4.171], [-3.93, 9.827, -4.171], [0.0, 1.965, -4.171], [0.0, 5.896, -4.171], [-3.93, 1.965, -4.171], [-9.826, 5.896, -2.731], [1.965, 5.896, -2.731], [-5.896, 5.896, -2.731], [-5.896, 9.827, -2.731], [-1.965, 1.965, -2.731], [-1.965, 5.896, -2.731], [-1.965, 9.827, -2.731], [-9.826, 3.931, -1.39], [1.965, 3.931, -1.39], [-5.896, 3.931, -1.39], [-5.896, 7.862, -1.39], [1.965, 7.862, -1.39], [-1.965, 3.931, -1.39], [-1.965, 7.862, -1.39], [-7.861, 3.931, -0.048], [-7.861, 7.862, -0.048], [-3.93, 3.931, -0.048], [-3.93, 7.862, -0.048], [0.0, 0.0, -0.048], [0.0, 3.931, -0.048], [0.0, 7.862, -0.048], [-7.861, 5.896, 1.39], [-7.861, 9.827, 1.39], [-3.93, 5.896, 1.39], [-3.93, 9.827, 1.39], [0.0, 1.965, 1.39], [0.0, 5.896, 1.39], [-3.93, 1.965, 1.39], [-9.826, 5.896, 2.83], [1.965, 5.896, 2.83], [-5.896, 5.896, 2.83], [-5.896, 9.827, 2.83], [-1.965, 1.965, 2.83], [-1.965, 5.896, 2.83], [-1.965, 9.827, 2.83], [-9.826, 3.931, 4.172], [1.965, 3.931, 4.172], [-5.896, 3.931, 4.172], [-5.896, 7.862, 4.172], [1.965, 7.862, 4.172], [-1.965, 3.931, 4.172], [-1.965, 7.862, 4.172], [-7.861, 3.931, 5.513], [-7.861, 7.862, 5.513], [-3.93, 3.931, 5.513], [-3.93, 7.862, 5.513], [0.0, 0.0, 5.513], [0.0, 3.931, 5.513], [0.0, 7.862, 5.513], [-7.772, 5.891, 6.919], [-7.809, 9.846, 6.931], [-3.975, 5.902, 6.964], [-3.897, 9.824, 7.01], [-0.072, 1.955, 6.927], [0.044, 5.918, 6.959], [-3.987, 1.936, 6.97], [-9.809, 5.827, 8.172], [2.052, 6.032, 8.369], [-1.962, 5.949, 8.32], [-2.041, 1.901, 8.387], [-5.892, 9.776, 8.426], [-5.897, 5.885, 8.529], [-5.875, 1.965, 8.543], [-9.761, 7.844, 9.43], [-2.149, 3.965, 9.647], [-9.805, 3.968, 9.611], [-6.045, 7.882, 9.868], [-2.063, 7.793, 9.841], [-5.819, 3.931, 9.904], [1.862, 7.809, 10.046], [0.0, 3.892, 10.6], [-1.568, 2.007, 10.751], [1.712, 5.661, 10.968], [-7.948, 4.108, 10.999], [-8.196, 7.286, 11.07], [-4.091, 7.646, 11.167], [-3.724, 4.849, 11.234], [-0.142, 7.308, 11.229], [-11.219, 4.726, 11.31], [-5.686, 3.767, 12.224], [2.529, 7.878, 12.251], [-6.278, 8.089, 12.293], [-2.276, 6.821, 12.452], [-7.094, 10.399, 12.47], [1.372, 4.309, 12.51], [-1.063, 9.243, 12.567], [-7.301, 5.683, 12.56], [-0.323, 5.219, 12.577], [-5.271, 9.795, 12.546], [0.22, 2.716, 12.618], [-3.923, 2.974, 12.585], [-2.42, 2.024, 13.222], [-8.089, 3.338, 13.244], [-4.762, 6.238, 13.221], [-3.765, 8.759, 13.236], [-8.977, 7.267, 13.347], [2.31, 5.776, 13.355], [-2.887, 4.462, 13.377], [-10.163, 4.826, 13.534], [0.267, 7.459, 13.574], [-7.68, 8.863, 13.696], [-6.359, 2.379, 13.673], [-1.134, 3.634, 13.766], [2.137, 7.96, 14.23], [-8.244, 5.352, 14.27], [-3.043, 6.637, 14.26], [-5.869, 9.437, 14.463], [-4.557, 2.865, 14.513], [0.708, 4.135, 14.561], [-6.36, 4.573, 14.523], [-6.855, 7.03, 14.519], [-7.878, 11.065, 14.594], [-1.834, 8.247, 14.619], [-0.513, 1.684, 14.642], [-1.276, 5.794, 14.643], [-4.362, 7.63, 15.363], [-3.033, 1.079, 15.451], [-3.883, 5.198, 15.439], [-9.064, 3.858, 15.455], [-9.602, 6.273, 15.46], [1.41, 6.477, 15.488], [-1.927, 3.499, 15.578], [-8.445, 8.716, 15.547], [-3.208, 10.097, 15.5], [-0.418, 7.333, 15.758], [-10.893, 4.665, 15.741], [-5.65, 6.049, 15.798], [-3.771, 3.03, 16.39], [1.494, 4.335, 16.406], [-5.053, 9.616, 16.33], [-2.268, 6.853, 16.624], [2.978, 8.154, 16.645], [-7.489, 5.567, 16.539], [-5.554, 3.887, 16.681], [-0.297, 5.179, 16.696], [-6.863, 10.422, 16.652], [-1.133, 9.291, 16.679], [0.182, 2.733, 16.702], [-6.324, 7.997, 16.688], [-2.44, 2.089, 17.554], [-8.969, 7.318, 17.542], [-3.739, 8.654, 17.498], [-2.94, 4.532, 17.552], [2.321, 5.82, 17.571], [-8.151, 3.23, 17.542], [0.37, 7.511, 17.613], [-10.123, 4.877, 17.615], [-4.868, 6.207, 17.628], [-6.374, 2.385, 17.856], [-1.14, 3.694, 17.862], [-7.669, 8.926, 17.854], [2.211, 7.958, 18.501], [-8.269, 5.35, 18.406], [-3.029, 6.661, 18.48], [-4.539, 2.842, 18.692], [0.719, 4.144, 18.697], [-5.828, 9.413, 18.681], [-1.235, 5.826, 18.77], [-7.773, 11.067, 18.759], [-6.481, 4.531, 18.778], [-1.734, 8.271, 18.78], [-0.427, 1.708, 18.779], [-6.968, 6.955, 18.776], [-3.064, 1.041, 19.626], [-9.56, 6.29, 19.625], [-4.366, 7.621, 19.612], [1.35, 6.464, 19.645], [-9.077, 3.873, 19.639], [-3.88, 5.171, 19.645], [-1.913, 3.495, 19.72], [-8.46, 8.738, 19.72], [-3.213, 10.063, 19.711], [-0.428, 7.32, 19.966], [-10.879, 4.7, 19.934], [-5.66, 6.019, 19.968], [-3.763, 3.045, 20.539], [1.474, 4.37, 20.56], [-5.056, 9.607, 20.535], [-2.28, 6.848, 20.749], [2.985, 8.154, 20.763], [-7.489, 5.552, 20.831], [-5.553, 3.865, 20.874], [-0.348, 5.189, 20.882], [-6.842, 10.419, 20.837], [-1.119, 9.305, 20.884], [0.21, 2.756, 20.831], [-6.361, 7.989, 20.864], [-2.47, 2.06, 21.701], [-8.983, 7.333, 21.727], [-3.759, 8.651, 21.704], [-2.934, 4.538, 21.725], [2.312, 5.848, 21.732], [-8.153, 3.235, 21.746], [0.356, 7.496, 21.834], [-10.091, 4.897, 21.793], [-4.904, 6.198, 21.843], [-6.367, 2.38, 22.058], [-1.161, 3.646, 21.993], [-7.681, 8.938, 22.027], [2.224, 7.969, 22.624], [-8.255, 5.375, 22.714], [-3.07, 6.644, 22.555], [-4.531, 2.854, 22.928], [0.692, 4.163, 22.814], [-5.83, 9.389, 22.862]]}}], "notes_on_the_results": {"notes": ["in cell 1 the two interfaces together are rich in the semiconductor's anions, as the search could choose among a face's endings and add atoms; a real contact with fewer to draw on could have another barrier", "in 1 of its 3 cells the two crystals have mixed, so the interface isn't abrupt: the barrier there is that of the mixed layer found, and not of the contact's own crystal and face, and the interface energy includes the heat of that reaction, as far as this thin cell and short search let it go", "the search could add or remove atoms at the chemical potentials given, as if from a reservoir, and the interface energy includes what that gained; had the two crystals been their only source, with pure elements left over or the alloy's proportions shifted, the same cells would give 1.35 J/m², or less if those elements reacted in turn", "along (001) this ordered alloy is a stack of pure planes, and the search tried only three of each face's four endings, so which parent compound's layer meets the contact, and a surplus of up to a plane, may come from that limit or from only a slight preference"]}, "run_times": ["structure search with the learned potential PET-MAD, 3 runs (210 to 297 atoms): 1,050 to 1,595 s each on 16 vCPUs (AMD EPYC).", "r²SCAN relaxation in our DFT code, 2 runs (290 to 297 atoms): 341 to 404 s each on 60 vCPUs (AMD EPYC).", "r²SCAN single point in our DFT code (290 atoms): 3,026 s on 60 vCPUs (AMD EPYC).", "r²SCAN relaxation in our DFT code (210 atoms): 298 s on 16 vCPUs (AMD EPYC).", "r²SCAN single point in our DFT code, 2 runs (210 to 297 atoms): 286 to 303 s each on 60 vCPUs (AMD EPYC)."]}